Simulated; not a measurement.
{"formula": "In2Te5", "space_group": "I4/m", "property": "band gap under pressure", "method": {"name": "r²SCAN+rVV10, from cells of slightly less and more volume with the shape and atoms relaxed, at 0 K", "program": "dft", "known_error": "In our tests of r²SCAN on nine mostly stiff crystals without moments, the gap's dE/d ln V was on average 1.0 eV from the measured one and its dE/dP 7 meV per GPa, though a soft crystal's error per GPa can be many times that."}, "notes": ["The slopes leave out spin–orbit coupling, which can change them.", "The remaining notes are on the crystal's structure and ground state.", "The gap in r²SCAN+rVV10 is typically 20 to 30% too narrow, by our tests."], "structure": {"cell": {"a": 8.105, "c": 7.352}, "sites": [["In", "4d", 0, 0.5, 0.25], ["Te", "2a", 0, 0, 0], ["Te", "8h", 0.1947, 0.3201, 0]], "relaxed_in": "r²SCAN+rVV10", "starting_structure": "a calculated one from the Alexandria database"}, "values": {"gap_slope_with_pressure_meV_per_GPa": -152, "gap_slope_with_log_volume_eV": 3.25, "least_direct_gap_slope_with_log_volume_eV": 2.58, "hydrostatic_bulk_modulus_GPa": 21.3}, "ground_state": {"method": "r²SCAN+rVV10", "program": "dft", "energy_above_hull_meV_per_atom": 0, "band_gap_eV": 1.2, "band_gap_with_spin_orbit_eV": 1.16, "magnetic_order": "none"}, "notes_on_the_results": {"notes": ["With 2% less and more volume (steps of 0.02 in ln V), and the shape and atoms relaxed, the pressure changes by +0.45 and −0.40 GPa, which is a bulk modulus of 21.3 GPa. Each 1% of volume changes a by 0.39% and c by 0.22%.", "The r²SCAN+rVV10 gap changes by −66 meV when squeezed and by +64 meV when stretched, so dE/d ln V is 3.25 eV and dE/dP is −152.2 meV per GPa.", "The least direct gap changes by −53 meV when squeezed and by +50 meV when stretched, so its dE/d ln V is 2.58 eV and its dE/dP is −120.9 meV per GPa."]}, "run_times": {"this_property": ["r²SCAN+rVV10 relaxation in a fixed cell, 5 runs (7 atoms, 192 k-points): from 8 s (1 step) to 14 s (4 steps) on 16 vCPUs (AMD EPYC), summing to 58 s.", "r²SCAN+rVV10 single point with band energies, 3 runs (7 atoms): from 12 s (45 k-points, bands at 37 k-points) to 13 s (32 k-points, bands at 36 k-points) on 4 vCPUs (AMD EPYC), summing to 38 s.", "Together these used 18 vCPU-minutes."]}}